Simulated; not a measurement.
{"property": "adsorption energy beyond DFT", "adsorbate": "SiH4", "adsorbate_name": "silane", "adsorbate_formula": "H4Si", "surface": "TiN(111), with a full layer of O in the places of the next N", "series": ["Adsorption of the hydrides of Si, P, S and Cl on TiN(111), with a full layer of O in the places of the next N, changing the element", "Adsorption of the chlorosilanes on TiN(111), with a full layer of O in the places of the next N, changing the number of Cl", "Adsorption of the methylsilanes on TiN(111), with a full layer of O in the places of the next N, changing the number of methyl groups", "Adsorption of the dimethylaminosilanes on TiN(111), with a full layer of O in the places of the next N, changing the number of amino groups", "Adsorption of the compounds SiX4 on TiN(111), with a full layer of O in the places of the next N, changing the ligands", "Adsorption of SiH4 on TiN(111), changing how the surface is ended"], "definition": "The energy of the slab with one adsorbate, less those of the relaxed clean slab and the free adsorbate, so that a negative one means binding. It has no zero-point, thermal or spin–orbit term.", "slab": "The slab was cut from the bulk crystal, with 7 atomic layers, of which 4 are Ti. The lowest 3 are held at the bulk's places. A held layer of O covers its back. Its cell has 48 Ti, 36 N and 24 O, and one adsorbate on one side, which is 1.08 per nm².", "structures": "A value beyond DFT is from single points on r²SCAN+rVV10's lattice and structures, and not at its own minimum. The structure with the adsorbate is the lowest found in which it stays whole, from poses that learned potentials proposed. No atom of it is within bonding distance of the surface, and it has no ordinary hydrogen bond.", "methods": {"RPA": "Exact exchange and the RPA's correlation on PBEsol's orbitals, with PAW, cutoffs of 570 eV for the orbitals and 200 eV for the response, and the DFT code's own corrections for that cutoff and for the mesh. It takes the whole slab, without spin, in a cell 26 Å high, with a shifted 2×2 mesh, and the free adsorbate in a box. The slab has Fermi–Dirac smearing of 0.1 eV.", "the functionals": "Plane-wave PAW DFT, with a dipole correction and Gaussian smearing of 0.2 eV, extrapolated to none. r²SCAN+rVV10 relaxed the slabs at a cutoff of 570 eV with a shifted 2×2 mesh, and their energies are single points with a shifted 3×3 mesh. rev-vdW-DF2 and vdW-DF2 each relaxed the lowest structure and its references again, with no search of its own (so a looser form may be lower in it) and with the slab scaled to its own lattice, at 510 eV (570 for vdW-DF2). The free adsorbate is in a box, at Γ with 0.01 eV of smearing. The DFT code's cutoffs are the middle of a smooth edge, and its single points have its search for lower electronic states. The slab's runs have no spin."}, "known_errors": {"beyond DFT": "This sort of face and adsorbate is unchecked against measurements. In tests of convergence alone, a finer mesh or a higher response cutoff moved the RPA by 0.01 eV (1%) on average.", "the functionals": "This sort of face wasn't checked against measurements. On others r²SCAN+rVV10 mostly bound small adsorbates too strongly, with mean errors of 23% for atoms, radicals and CO on bare metals, 31% for other molecules there and 41% on bare conducting compounds. Against the RPA on its own structures, on Cu, Ru, Mo and TiN, r²SCAN+rVV10 bound molecules more strongly by 0.42 eV on average (44%, in 38 cases), and atoms and radicals by 0.45 eV (12%, in 17). rev-vdW-DF2 did so by 21% and 13%. In 70 random cases, two searches that were at least as thorough as this one differed by over 0.05 eV in five (by up to 1.2 eV, or about 50%), and in a sixth only one of them found a minimum with the molecule whole. So a lower structure is missed in a few per cent or more. In 25 cases, 1.3 to 2 times the area moved the energy by 0.02 eV on average (1%), and 0.19 at most. On ten metallic faces two more held layers moved CO's and O's energies by 0.06 eV on average (2%), and by 0.13 at most."}, "notes": ["The full, ordered layer is an idealised ending."], "adsorption_energy_eV": {"RPA": -0.17, "r²SCAN+rVV10": -0.21, "rev-vdW-DF2": -0.19, "vdW-DF2": -0.21}, "agreement": "All the methods agree on the sign.", "structure": {"about": "In Å, from the slab's nearest atom, with z along the outward normal.", "cell_ang": [[10.347, 0.0, 0.0], [-5.174, 8.961, 0.0], [0.0, 0.0, 26.0]], "adsorbate": ["Si 0.00 0.01 3.07", "H 0.20 1.39 2.58", "H -1.29 -0.52 2.59", "H 0.01 0.01 4.56", "H 1.11 -0.85 2.59"], "nearest_atoms_of_the_slab": ["O 0.00 0.00 0.00", "O 0.00 2.99 0.00", "O 2.59 -1.49 0.00", "O -2.59 -1.49 0.01", "O 2.59 1.49 0.01", "O -2.59 1.49 0.01", "O 0.00 -2.99 0.01", "Ti 0.87 1.51 -0.92", "Ti 0.87 -1.48 -0.92", "Ti -1.72 0.01 -0.92"]}, "run_times": ["the RPA on PBEsol's orbitals, in the DFT code, 2 runs (108 to 113 atoms): 184 to 193 s each on one H200.", "the RPA on PBEsol's orbitals, for the free adsorbate, in the DFT code (5 atoms): 13 s on one H200."]}